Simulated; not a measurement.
{"material": "amorphous SiO₂/largely crystalline HfO₂ with an oxide layer of 75% Y and 25% Eu", "family": "dipole layers between amorphous silica and largely crystalline hafnia", "design": {"dopant": "Y", "codopant": "Eu", "share": 25}, "added_cations_1e14_per_cm2": {"Eu": 1.81, "Y": 5.44}, "method": "Learned potentials made this structure. NEP89 quenched the two films, and PET-MAD relaxed them, and then, with every mass set to 25 u, melted the middle of the stack at 5000 K, held it at 3200 K for 4.5 ps, cooled it to 1400 K in 9 ps and then to 100 K, and relaxed it. r²SCAN in VASP at 420 eV (PAW, Γ point, dipole correction) then relaxed it for up to 12 steps, towards 0.12 eV/Å. Atoms tagged 0 stayed where the potentials put them, and those tagged 2 moved as one body. A threshold shift is the vacuum step of a blank, which is the same stack with a layer of HfO₂, less this stack's. The learned potential is poor for open 4f shells, so it melted Y in place of Eu, and only the DFT relaxation tells the two apart. There Eu is trivalent, with its 4f electrons held in the core, so their levels are left out of the gap. Our DFT code has no PAW file of Eu, Gd or Yb with 4f in the core, so VASP calculated these cells. The undoped ones are our DFT code's.", "check_against_measurements": "This method missed its check: for six elements, differences between mean shifts were 0.32 V off, where 0.25 was allowed and predicting no change gives 0.44. That supports a large change's direction, and not its size. The other quantities are unchecked. No measured shift was compared for Eu. Measured with Y alone, in other stacks: −0.14 V for 0.1 nm of its oxide, and −0.22 V for 0.7 nm (Zheng et al., IEEE Transactions on Electron Devices, 2022).", "limits": "There is no silicon channel, gate metal or fixed charge, and the layer was put at the interface by hand. The potentials have no explicit long-range electrostatics. PET-MAD's energies favour large dipoles more than r²SCAN's do, so it probably exaggerates differences between layers. The slab's free faces can set its gap. The melt's height is fixed by an assumed volume for each oxide, which the added thickness mostly repeats.", "note": "This is one small glass. Its step scatters from glass to glass by 0.6 to 1.2 V, depending on the layer, so only the mean of many is a prediction. A state's shares are of its weight inside VASP's PAW spheres, and another division would give other shares.", "zero_of_the_shifts": "The blank only adds HfO₂ to HfO₂, which should shift nothing, yet its vacuum step lies 0.26 ± 0.05 V from that of the stack with no layer, for an unknown cause. So the zero of these shifts is unsure by about that much, and those from the blank were mostly more negative than the measured ones.", "threshold_shift_of_all_cells_V": {"mean": -0.601, "standard_error": 0.073, "cells": 128, "mean_from_the_stack_with_no_layer": -0.336}, "r2SCAN": {"vacuum_step_hafnia_less_silica_eV": -2.099, "slab_gap_eV": 3.873, "highest_filled_state_shares": {"Si": 0.0, "O": 0.94, "Hf": 0.0, "Y": 0.05, "Eu": 0.01}, "lowest_empty_state_shares": {"Si": 0.0, "O": 0.14, "Hf": 0.85, "Y": 0.0, "Eu": 0.0}, "threshold_shift_V": 0.077, "largest_force_left_eV_per_angstrom": 0.419, "dopants": {"Eu": {"effective_coordination_number": 5.73, "oxygen_bond_angstrom": 2.337, "share_of_its_oxygens_on_Si": 0.36, "share_of_its_oxygens_on_Hf": 0.45}, "Y": {"effective_coordination_number": 5.17, "oxygen_bond_angstrom": 2.266, "share_of_its_oxygens_on_Si": 0.68, "share_of_its_oxygens_on_Hf": 0.4}}, "Si_O_Si_bridges": 39, "oxygens_on_one_Si": 18, "O_O_bonds": 0}, "structure_from_the_learned_potentials": {"cell_angstrom": [10.5, 10.5, 29.0], "elements": "Si O Si O Si O Si Si O O O Si O Si O O O Si O O O O Si O Si O O O O Si O O O O O O Si Si Si Si Si O O O O O Si O O O O O O O O O Si O O O Si Si O O O Si O Si O O Si Si O O Hf Hf O O Hf O Hf O O O O Hf Hf O Hf O Hf O O Hf O O O O O Hf O Hf O O O O Hf O O O O Hf O O Hf O O Hf Hf O O Hf O Hf Hf O Hf O O O Hf O O O Hf O O O O O O Hf Hf O Y Eu Y Eu O O O O O O O Y Y O Y O Y O O O", "tags": "01010000111111011111110110011001001011101000011110000010000101001101001012122112212112211222111221112121111122121111221112221212122122122212122211111111111111111111", "positions_angstrom": [[3.743, 9.258, 7.294], [6.88, 2.4, 14.22], [0.996, 9.025, 6.452], [4.765, 4.352, 10.689], [5.669, 6.847, 7.46], [3.729, 0.395, 7.507], [1.188, 6.043, 6.133], [9.689, 3.949, 5.901], [9.615, 1.213, 13.307], [10.346, 4.733, 16.394], [1.461, 3.138, 17.509], [8.711, 0.846, 9.27], [0.414, 8.235, 10.338], [1.301, 3.846, 10.92], [6.398, 7.084, 8.885], [6.224, 4.395, 12.917], [5.57, 8.124, 16.274], [5.863, 5.184, 11.515], [0.246, 4.638, 9.971], [8.832, 9.75, 9.51], [8.711, 3.504, 12.476], [1.772, 4.765, 12.199], [3.985, 4.706, 6.254], [7.191, 5.16, 10.547], [8.055, 9.843, 16.931], [5.349, 4.508, 5.328], [6.988, 3.467, 7.162], [8.86, 1.597, 10.678], [4.354, 1.777, 11.142], [10.188, 5.199, 8.567], [9.614, 4.097, 7.529], [0.565, 2.582, 11.593], [8.946, 6.193, 8.852], [3.477, 3.138, 6.493], [1.202, 9.015, 13.732], [4.702, 2.614, 8.574], [7.56, 3.741, 13.574], [9.396, 8.74, 10.649], [4.129, 2.965, 10.095], [4.295, 1.884, 7.19], [0.64, 3.362, 16.033], [2.595, 9.152, 6.144], [4.532, 5.652, 7.504], [8.241, 4.316, 5.196], [0.747, 9.041, 8.063], [2.53, 3.349, 9.999], [1.552, 7.927, 14.848], [8.179, 7.58, 10.752], [9.013, 9.335, 12.093], [8.18, 1.117, 6.158], [0.695, 7.567, 5.786], [9.844, 1.242, 8.167], [0.072, 10.287, 5.964], [0.232, 5.026, 5.315], [2.167, 10.083, 10.502], [2.716, 5.594, 5.729], [6.854, 4.629, 6.011], [5.634, 1.477, 6.377], [7.288, 1.22, 8.569], [8.122, 4.473, 14.919], [9.772, 1.103, 6.516], [9.558, 2.161, 12.042], [5.046, 8.304, 6.957], [3.22, 8.6, 8.687], [5.604, 6.69, 11.974], [7.637, 6.451, 9.711], [6.85, 6.189, 6.52], [1.68, 9.01, 9.433], [0.929, 5.877, 7.744], [10.278, 2.436, 5.717], [2.065, 4.905, 13.78], [7.044, 1.832, 7.072], [8.739, 8.441, 17.194], [3.156, 3.022, 21.791], [5.439, 1.263, 18.353], [1.907, 6.514, 23.378], [6.01, 4.769, 23.801], [9.456, 6.368, 18.18], [2.784, 10.027, 19.603], [0.761, 4.765, 23.804], [1.908, 3.016, 23.377], [1.765, 8.264, 19.756], [8.406, 3.016, 21.792], [5.352, 4.576, 16.3], [1.105, 10.031, 18.07], [9.819, 8.264, 22.273], [7.158, 3.017, 23.378], [4.192, 6.456, 18.029], [2.986, 3.034, 19.73], [0.763, 8.265, 23.798], [4.57, 8.268, 22.273], [5.685, 10.018, 21.988], [4.318, 4.802, 20.087], [5.58, 4.677, 18.31], [10.282, 1.972, 16.099], [0.763, 1.267, 23.8], [8.404, 6.52, 21.791], [9.58, 1.196, 20.132], [9.483, 3.087, 18.323], [5.535, 8.153, 18.334], [3.204, 4.77, 23.75], [8.09, 6.501, 19.679], [0.433, 6.513, 21.988], [1.781, 4.662, 19.834], [4.27, 8.199, 20.051], [9.562, 8.389, 19.952], [8.129, 10.036, 19.758], [6.993, 8.289, 19.855], [0.435, 3.017, 21.987], [3.154, 10.016, 21.79], [1.486, 6.457, 18.099], [9.82, 4.765, 22.274], [4.271, 2.967, 18.23], [4.232, 1.226, 20.139], [0.227, 1.391, 18.259], [3.625, 4.833, 14.182], [8.455, 1.27, 23.749], [1.906, 10.015, 23.375], [0.299, 8.121, 18.188], [1.756, 1.415, 19.624], [4.167, 10.017, 18.121], [9.82, 1.267, 22.274], [6.012, 1.267, 23.803], [7.156, 6.518, 23.376], [8.093, 2.975, 19.739], [3.205, 8.267, 23.748], [2.899, 6.511, 19.641], [3.204, 1.269, 23.743], [7.025, 4.706, 19.872], [8.452, 4.768, 23.746], [4.57, 4.768, 22.274], [9.542, 4.816, 20.189], [8.455, 8.267, 23.75], [8.404, 10.018, 21.792], [0.24, 4.805, 18.489], [5.684, 3.017, 21.989], [3.155, 6.517, 21.791], [6.013, 8.27, 23.8], [6.734, 9.939, 17.937], [0.431, 10.016, 21.988], [6.858, 2.938, 18.016], [4.572, 1.267, 22.272], [7.158, 10.017, 23.379], [5.684, 6.519, 21.986], [3.493, 0.161, 12.166], [4.644, 9.97, 15.276], [8.845, 6.471, 15.859], [4.305, 6.413, 15.733], [8.266, 7.789, 14.292], [5.195, 9.501, 13.197], [1.54, 6.343, 14.342], [8.939, 0.365, 17.891], [5.527, 1.335, 16.323], [3.652, 1.129, 14.176], [6.941, 1.208, 19.865], [6.919, 8.248, 12.653], [9.679, 9.735, 14.062], [7.973, 0.022, 15.512], [4.755, 2.902, 14.744], [0.364, 7.945, 16.0], [7.963, 2.314, 16.098], [1.412, 3.643, 14.644], [6.752, 6.436, 18.09], [3.03, 8.236, 15.441]]}, "structure_after_r2SCAN": {"cell_angstrom": [10.5, 10.5, 29.0], "elements": "Si O Si O Si O Si Si O O O Si O Si O O O Si O O O O Si O Si O O O O Si O O O O O O Si Si Si Si Si O O O O O Si O O O O O O O O O Si O O O Si Si O O O Si O Si O O Si Si O O Hf Hf O O Hf O Hf O O O O Hf Hf O Hf O Hf O O Hf O O O O O Hf O Hf O O O O Hf O O O O Hf O O Hf O O Hf Hf O O Hf O Hf Hf O Hf O O O Hf O O O Hf O O O O O O Hf Hf O Y Eu Y Eu O O O O O O O Y Y O Y O Y O O O", "tags": "01010000111111011111110110011001001011101000011110000010000101001101001012122112212112211222111221112121111122121111221112221212122122122212122211111111111111111111", "positions_angstrom": [[3.743, 9.258, 7.294], [7.374, 2.041, 13.905], [0.996, 9.025, 6.452], [4.814, 4.411, 10.702], [5.669, 6.847, 7.46], [3.729, 0.395, 7.507], [1.188, 6.043, 6.133], [9.689, 3.949, 5.901], [10.109, 1.042, 13.159], [10.783, 4.322, 15.994], [1.888, 2.78, 17.228], [8.708, 0.759, 9.221], [0.418, 8.132, 10.269], [1.356, 3.745, 10.712], [6.398, 7.084, 8.885], [6.526, 3.961, 12.72], [6.056, 7.854, 15.717], [5.964, 5.047, 11.634], [0.219, 4.584, 9.938], [8.819, 9.646, 9.368], [9.144, 3.363, 12.305], [1.745, 4.604, 12.036], [3.985, 4.706, 6.254], [7.206, 5.211, 10.586], [8.377, 9.502, 16.477], [5.349, 4.508, 5.328], [6.988, 3.467, 7.162], [8.904, 1.386, 10.68], [4.349, 1.857, 11.15], [10.188, 5.199, 8.567], [9.614, 4.097, 7.529], [0.786, 2.324, 11.199], [8.946, 6.193, 8.852], [3.477, 3.138, 6.493], [1.721, 8.647, 13.528], [4.702, 2.614, 8.574], [7.935, 3.464, 13.352], [9.408, 8.689, 10.541], [4.175, 3.031, 10.069], [4.295, 1.884, 7.19], [1.13, 2.964, 15.714], [2.595, 9.152, 6.144], [4.532, 5.652, 7.504], [8.241, 4.316, 5.196], [0.747, 9.041, 8.063], [2.625, 3.468, 9.78], [1.989, 7.546, 14.672], [8.164, 7.583, 10.748], [9.132, 9.34, 11.982], [8.18, 1.117, 6.158], [0.695, 7.567, 5.786], [9.844, 1.242, 8.167], [0.072, 10.287, 5.964], [0.232, 5.026, 5.315], [2.102, 10.044, 10.494], [2.716, 5.594, 5.729], [6.854, 4.629, 6.011], [5.634, 1.477, 6.377], [7.288, 1.22, 8.569], [8.408, 4.216, 14.706], [9.772, 1.103, 6.516], [9.861, 1.94, 11.875], [5.046, 8.304, 6.957], [3.22, 8.6, 8.687], [5.806, 6.412, 12.517], [7.637, 6.459, 9.701], [6.85, 6.189, 6.52], [1.677, 8.962, 9.412], [0.929, 5.877, 7.744], [10.278, 2.436, 5.717], [2.475, 4.526, 13.462], [7.044, 1.832, 7.072], [9.118, 8.169, 16.909], [3.491, 2.66, 21.266], [5.814, 0.945, 17.899], [2.242, 6.152, 22.853], [6.346, 4.406, 23.276], [9.846, 6.016, 17.761], [3.158, 9.663, 19.121], [1.096, 4.403, 23.279], [2.243, 2.654, 22.852], [2.14, 7.913, 19.298], [8.74, 2.654, 21.267], [5.583, 4.254, 15.786], [1.425, 9.664, 17.62], [10.154, 7.902, 21.748], [7.492, 2.654, 22.853], [4.611, 6.118, 17.559], [3.304, 2.679, 19.201], [1.098, 7.903, 23.273], [4.905, 7.906, 21.748], [6.02, 9.656, 21.463], [4.653, 4.446, 19.574], [5.887, 4.358, 17.775], [10.815, 1.551, 15.756], [1.098, 0.905, 23.276], [8.74, 6.157, 21.266], [9.933, 0.805, 19.639], [9.844, 2.724, 17.857], [5.906, 7.763, 17.775], [3.539, 4.408, 23.225], [8.414, 6.143, 19.175], [0.768, 6.151, 21.463], [2.13, 4.312, 19.419], [4.633, 7.873, 19.532], [9.909, 8.033, 19.525], [8.466, 9.669, 19.247], [7.332, 7.911, 19.315], [0.77, 2.655, 21.462], [3.489, 9.654, 21.265], [1.842, 6.086, 17.693], [10.155, 4.402, 21.75], [4.646, 2.629, 17.76], [4.588, 0.871, 19.635], [0.586, 1.0, 17.866], [4.063, 4.359, 13.477], [8.79, 0.908, 23.224], [2.241, 9.653, 22.85], [0.669, 7.755, 17.81], [2.124, 1.018, 19.197], [4.509, 9.695, 17.61], [10.155, 0.905, 21.749], [6.347, 0.904, 23.278], [7.491, 6.155, 22.852], [8.421, 2.657, 19.233], [3.54, 7.904, 23.223], [3.292, 6.157, 19.138], [3.539, 0.906, 23.218], [7.344, 4.383, 19.345], [8.786, 4.406, 23.221], [4.905, 4.406, 21.749], [9.85, 4.434, 19.698], [8.79, 7.905, 23.225], [8.739, 9.656, 21.267], [0.616, 4.45, 18.077], [6.019, 2.655, 21.464], [3.49, 6.155, 21.266], [6.348, 7.907, 23.275], [7.061, 9.607, 17.477], [0.766, 9.654, 21.463], [7.21, 2.61, 17.533], [4.907, 0.904, 21.747], [7.493, 9.655, 22.854], [6.019, 6.157, 21.461], [3.614, 0.038, 11.995], [4.683, 9.73, 15.088], [9.18, 6.153, 15.55], [4.807, 6.12, 14.884], [8.75, 7.555, 14.049], [5.301, 9.347, 12.946], [2.258, 5.98, 14.187], [9.221, 0.125, 17.382], [5.879, 1.011, 15.899], [3.746, 0.92, 13.975], [7.316, 0.86, 19.385], [7.164, 8.229, 12.772], [10.193, 9.487, 13.797], [8.348, -0.359, 15.032], [5.159, 2.54, 14.284], [0.693, 7.528, 15.665], [8.469, 1.928, 15.752], [1.968, 3.264, 14.382], [7.17, 6.076, 17.501], [3.371, 7.856, 15.432]]}, "run_times": ["melt and quench of 2 cells with the learned potential PET-MAD, 64 runs (164 atoms): 2,312 to 5,777 s each on 4 vCPUs (AMD EPYC, Intel Xeon).", "r²SCAN relaxation in VASP, 128 runs (164 atoms): 1,114 to 4,416 s each on 16 vCPUs (AMD EPYC, Intel Xeon).", "HSE06 single point in VASP, 4 runs (164 atoms): 1,417 to 2,151 s each on 16 vCPUs (AMD EPYC)."]}